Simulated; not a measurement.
{"formula": "V2MoPt8", "space_group": "C2/m", "property": "electric field gradients and quadrupole couplings", "method": {"name": "r²SCAN", "program": "dft", "known_error": "These runs use the DFT code's usual PAW data, as the ground state did."}, "notes": ["The gradients are for atoms at rest. Vzz is the tensor's principal value of largest size. A coupling is the size of eQVzz/h, for the isotope's tabulated quadrupole moment Q (Stone, IAEA, INDC(NDS)-0833, 2021). A site's number counts its element's sites in the structure's order.", "Spin–orbit coupling is left out, which can move the gradients at and beside Pt. In our tests it moved some heavy elements' by next to nothing, and Bi's in Bi₂Se₃ by over half.", "The gradients are those of the magnetic state, whose order, uneven filling of the orbitals or slight distortion can give a site a gradient or an asymmetry that the structure's symmetry forbids. Where it makes a site's atoms differ, the largest is given. An NQR line leaves out the hyperfine field of that order, which would split it.", "The remaining notes are on the crystal's structure and ground state.", "r²SCAN can give a metal moments that are too large, or that the real one lacks, and can choose the wrong order."], "caution": "Some of these results are doubtful; see the notes after them.", "values": {"sites": {"V": {"Vzz_1e21_V_per_m2": -1.72, "asymmetry": 0.98, "isotope": "51V", "quadrupole_coupling_size_MHz": 2.16, "highest_NQR_line_MHz": 0.415}, "Mo": {"Vzz_1e21_V_per_m2": 0.89, "asymmetry": 0.08, "isotope": "95Mo", "quadrupole_coupling_size_MHz": 0.474, "highest_NQR_line_MHz": 0.142}, "Pt1": {"Vzz_1e21_V_per_m2": 8.15, "asymmetry": 0.02, "Vzz_axis": "at 51° to its shortest bond (to V)"}, "Pt2": {"Vzz_1e21_V_per_m2": -1.39, "asymmetry": 0.25, "Vzz_axis": "at 49° to its shortest bond (to V)"}, "Pt3": {"Vzz_1e21_V_per_m2": -10.0, "asymmetry": 0.78, "Vzz_axis": "at 48° to its shortest bond (to Pt)"}, "Pt4": {"Vzz_1e21_V_per_m2": -2.7, "asymmetry": 0.44, "Vzz_axis": "at 44° to its shortest bond (to V)"}}}, "structure": {"cell": {"a": 14.083, "b": 3.9, "c": 6.23, "beta": 106.55}, "sites": [["V", "4i", 0.2792, 0, 0.3597], ["Mo", "2a", 0, 0, 0], ["Pt", "4i", 0.1008, 0, 0.4494], ["Pt", "4i", 0.1816, 0, 0.914], ["Pt", "4i", 0.3611, 0, 0.8099], ["Pt", "4i", 0.4544, 0, 0.2687]], "relaxed_in": "r²SCAN", "starting_structure": "a calculated one from the Alexandria database"}, "ground_state": {"method": "r²SCAN", "program": "dft", "energy_above_hull_meV_per_atom": 50, "magnetic_order": "antiferromagnetic"}, "notes_on_the_results": {"notes": ["By Löwdin's projections in the DFT code, Pt1's d orbitals hold 8.92 electrons, and dxy + dx²−y² − (dxz + dyz)/2 − dz² is 0.00, with z along the axis of Vzz; Pt3's d orbitals hold 8.93 electrons, and dxy + dx²−y² − (dxz + dyz)/2 − dz² is −0.04, with z along the axis of Vzz; Pt4's d orbitals hold 8.93 electrons, and dxy + dx²−y² − (dxz + dyz)/2 − dz² is −0.04, with z along the axis of Vzz. These counts move charge from anions to cations, so they compare only between sites with like neighbours, and to about 0.03 electron. A positive imbalance makes Vzz more positive, but uneven p orbitals, which aren't counted, often outweigh it.", "The gradient at Pt1, Pt2, Pt3 and Pt4 is what is left of large parts that cancel.", "At V and Mo, a coarser mesh of k-points may change the gradient by up to a quarter, or by 0.04 × 10²¹ V/m² where it is small.", "We haven't compared a gradient at Pt1, Pt2, Pt3 and Pt4 with measurement, so the known error doesn't cover it.", "Where the asymmetry is near 1, Vzz's sign and axis say little."]}, "run_times": {"this_property": ["r²SCAN single point with electric field gradients (22 atoms, 576 k-points, spin-polarised): 4.0 min on 16 vCPUs (Intel Xeon).", "r²SCAN single point with electric field gradients on a coarser k-mesh as a check (22 atoms, 280 k-points, spin-polarised): 9.0 min on 16 vCPUs (Intel Xeon).", "r²SCAN single point, 2 runs (22 atoms, 294 k-points, spin-polarised): 1.8 to 3.0 min each on 16 vCPUs (AMD EPYC).", "Together these used 4.8 vCPU-hours."]}}